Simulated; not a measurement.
{"formula": "NbCo2", "space_group": "P6_3/mmc", "property": "phonon spectrum", "method": {"name": "harmonic phonons by finite displacements in r²SCAN", "program": "The DFT code for the forces and phonopy 4.13 for the interpolation, with our own scripts for the force constants and sums", "known_error": "In our tests on crystals that r²SCAN makes magnetic metals, the highest optical frequency at Γ, without any longitudinal shift, was typically 4% from the measured one and at worst 19% (12 crystals), but it gave a stable ferromagnet (hcp Co) a large imaginary mode in two programs."}, "notes": ["The force constants are from frozen waves at 8 distinct wavevectors, on a superlattice that is at least 15 Å across.", "The electrons are smeared by 0.15 eV, which weakens any anomaly that comes from the Fermi surface.", "The sums over the modes are given whether or not the crystal survives to each temperature, and leave out anharmonicity, thermal expansion, the electrons' part and the spins' part.", "The k-points can move a metal's low modes far: in our tests a denser mesh raised one by half in one metal, and made a large imaginary one real in another.", "An instability that the Fermi surface causes between the calculated wavevectors could be missed, as could a weak one to a uniform strain.", "The Debye temperature is that of a Debye spectrum with the same mean frequency, and can lie far from the usual one, which rests on the sound waves.", "The dispersion's lines are in the reciprocal axes of the conventional cell, and run from Γ up to the wave that doubles the primitive cell. A point with * is interpolated, which is least sure for the lowest branches, and can make a real mode imaginary.", "The remaining notes are on the crystal's structure and ground state.", "r²SCAN puts the magnetic metals Cr, Fe and Co too low in energy beside many of their compounds, so one that has been made can seem unstable, most of all where that element is among its competing phases.", "r²SCAN can give a metal moments that are too large, or that the real one lacks, and can choose the wrong order."], "values": {"has_imaginary_modes": false, "highest_frequency_cm-1": 336, "optical_frequencies_at_gamma_cm-1": [61, 61, 111, 111, 111, 140, 140, 148, 151, 151, 156, 156, 159, 161, 161, 161, 164, 173, 178, 178, 206, 206, 223, 226, 248, 248, 249, 249, 250, 250, 284, 322, 336], "frequencies_at_zone_boundary_cm-1": {"A": [45, 45, 45, 45, 113, 113, 128, 128, 128, 128, 140, 140, 152, 152, 152, 152, 160, 160, 160, 160, 167, 167, 170, 170, 233, 233, 233, 233, 250, 250, 250, 250, 266, 266, 331, 331], "M": [73, 75, 78, 86, 110, 115, 120, 123, 137, 138, 140, 140, 146, 153, 161, 168, 171, 172, 178, 178, 182, 189, 190, 199, 199, 215, 218, 228, 233, 239, 249, 253, 256, 285, 286, 308], "L": [77, 77, 98, 98, 113, 113, 126, 126, 129, 129, 139, 139, 149, 149, 157, 157, 161, 161, 181, 181, 187, 187, 204, 204, 216, 216, 223, 223, 236, 236, 242, 242, 269, 269, 303, 303]}, "dispersion_cm-1": {"(ζ, 0, 0)": {"ζ = 0": [0, 0, 0, 61, 61, 111, 111, 111, 140, 140, 148, 151, 151, 156, 156, 159, 161, 161, 161, 164, 173, 178, 178, 206, 206, 223, 226, 248, 248, 249, 249, 250, 250, 284, 322, 336], "ζ = 1/4*": [42, 44, 76, 88, 105, 108, 108, 112, 130, 133, 141, 144, 147, 153, 156, 157, 158, 161, 162, 163, 167, 191, 193, 201, 203, 225, 230, 230, 243, 244, 247, 249, 251, 280, 306, 322], "ζ = 1/2": [73, 75, 78, 86, 110, 115, 120, 123, 137, 138, 140, 140, 146, 153, 161, 168, 171, 172, 178, 178, 182, 189, 190, 199, 199, 215, 218, 228, 233, 239, 249, 253, 256, 285, 286, 308]}, "(ζ, ζ, 0)": {"ζ = 0": [0, 0, 0, 61, 61, 111, 111, 111, 140, 140, 148, 151, 151, 156, 156, 159, 161, 161, 161, 164, 173, 178, 178, 206, 206, 223, 226, 248, 248, 249, 249, 250, 250, 284, 322, 336], "ζ = 1/3": [75, 75, 89, 101, 111, 111, 122, 122, 127, 127, 137, 142, 142, 145, 152, 164, 164, 167, 175, 175, 198, 198, 204, 204, 210, 210, 225, 225, 231, 256, 256, 256, 267, 267, 288, 297], "ζ = 1/2": [73, 75, 78, 86, 110, 115, 120, 123, 137, 138, 140, 140, 146, 153, 161, 168, 171, 172, 178, 178, 182, 189, 190, 199, 199, 215, 218, 228, 233, 239, 249, 253, 256, 285, 286, 308]}, "(0, 0, ζ)": {"ζ = 0": [0, 0, 0, 61, 61, 111, 111, 111, 140, 140, 148, 151, 151, 156, 156, 159, 161, 161, 161, 164, 173, 178, 178, 206, 206, 223, 226, 248, 248, 249, 249, 250, 250, 284, 322, 336], "ζ = 1/4*": [25, 25, 57, 57, 60, 117, 117, 118, 137, 137, 148, 151, 151, 153, 156, 156, 157, 157, 163, 163, 169, 169, 171, 192, 218, 218, 243, 243, 248, 248, 249, 252, 252, 278, 325, 335], "ζ = 1/2": [45, 45, 45, 45, 113, 113, 128, 128, 128, 128, 140, 140, 152, 152, 152, 152, 160, 160, 160, 160, 167, 167, 170, 170, 233, 233, 233, 233, 250, 250, 250, 250, 266, 266, 331, 331]}}, "density_of_states": {"bin_width_cm-1": 20, "percent_of_modes": [0, 0, 1, 5, 5, 7, 13, 15, 11, 6, 7, 9, 10, 3, 2, 3, 1]}, "mean_frequency_cm-1": 176, "mean_frequency_by_element_cm-1": {"Nb": 137, "Co": 196}, "debye_temperature_of_the_mean_frequency_K": 338, "widest_gap_cm-1": 0, "zero_point_energy_meV_per_atom": 32.8, "vibrational_free_energy_meV_per_atom": {"50 K": 32, "100 K": 29, "200 K": 12, "298 K": -16, "600 K": -144, "1000 K": -373}, "vibrational_entropy_J_per_K_mol_atoms": {"50 K": 2.4, "100 K": 9.7, "200 K": 22.7, "298 K": 31.7, "600 K": 48.5, "1000 K": 61.1}, "isochoric_heat_capacity_J_per_K_mol_atoms": {"50 K": 6.0, "100 K": 15.1, "200 K": 21.6, "298 K": 23.3, "600 K": 24.5, "1000 K": 24.8}, "isochoric_specific_heat_at_298_K_J_per_g_K": 0.332, "mean_on_site_force_constant_N_per_m": {"Nb": 118, "Co": 146}, "rms_displacement_along_one_axis_at_298_K_Å": {"Nb": 0.084, "Co": 0.075}, "rms_displacement_along_one_axis_at_0_K_Å": {"Nb": 0.039, "Co": 0.041}, "rms_displacement_by_axis_at_298_K_Å": {"Nb": {"c": 0.085, "perpendicular to c": 0.084}, "Co": {"c": 0.07, "perpendicular to c": 0.078}}}, "measured": ["Measured on Co2Nb (MgCu2 type, Fd-3m): Debye temperature 495 K (calorimetric, extrapolated to 0 K).", "Measured on NbCo2 (Fd-3m): standard entropy 22 cal/(mol K) (298 K).", "Measured on NbCo2 (Fd-3m): standard entropy 30.7 J/(K·mol of atoms) (298 K).", "Measured on NbCo2 (Fd-3m): standard entropy 22 cal/(mol K), or 30.7 J/(K·mol of atoms) (298 K)."], "structure": {"cell": {"a": 4.792, "c": 7.901}, "sites": [["Nb", "4f", "1/3", "2/3", 0.0598], ["Co", "2a", 0, 0, 0], ["Co", "6h", 0.8309, 0.6618, 0.25]], "relaxed_in": "r²SCAN", "starting_structure": "a calculated one from the Materials Project"}, "ground_state": {"method": "r²SCAN", "program": "dft", "energy_above_hull_meV_per_atom": 17, "magnetic_order": "ferromagnetic"}, "notes_on_the_results": {"notes": ["The zone's boundary is listed only where a wave doubles the cell. The softest mode there has 55% of its kinetic energy on Nb and 45% on Co, and moves the atoms mostly perpendicular to c. Nb moves furthest.", "The spectrum has no gap wider than 6 cm⁻¹.", "The forces are those of its calculated ferromagnetic order at 0 K."]}, "run_times": {"this_property": ["r²SCAN single point, 27 runs (spin-polarised): from 12 s (12 atoms, 648 k-points) to 17 min (36 atoms, 6×6×6 k-mesh) on 16 vCPUs, summing to 2.7 h.", "r²SCAN single point, 13 runs (72 atoms, 108 k-points, spin-polarised): 11 to 28 min each on 32 vCPUs, summing to 3.5 h.", "phonopy, phonon spectrum and thermal properties from given force constants (12 atoms): 2 s on 4 vCPUs (AMD EPYC).", "phonopy, phonon density of states from given force constants (12 atoms): 2 s on 4 vCPUs (AMD EPYC).", "phonopy, phonon dispersion from given force constants (12 atoms): 2 s on 4 vCPUs (AMD EPYC).", "Together these used 154 vCPU-hours."]}}